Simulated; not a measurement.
{"formula": "Sn(IO3)4", "space_group": "P-1", "property": "point defect", "of": {"defect": "F on O's site", "site": ["O", "2i", 0.2672, 0.1377, 0.5533]}, "method": {"name": "HSE06 supercell at one k-point, with the atoms held where r²SCAN+rVV10 left them after a search in PBEsol, and corrected for its size", "program": "VASP 6.6.1, with our DFT code for the band gap and the permittivities, and pydefect 0.10.1 for the correction"}, "notes": ["Only the nearest neighbours are listed, so longer bonds may be left out.", "The remaining notes are on the crystal's structure and ground state.", "The gap in r²SCAN+rVV10 is typically 20 to 30% too narrow, by our tests."], "caution": "Some of these results are doubtful; see the notes after them.", "structure": {"cell": {"a": 5.054, "b": 6.196, "c": 8.338, "alpha": 88.43, "beta": 88.81, "gamma": 89.26}, "sites": [["Sn", "1a", 0, 0, 0], ["I", "2i", 0.0142, 0.2946, 0.6544], ["I", "2i", 0.4969, 0.2293, 0.2598], ["O", "2i", 0.1435, 0.2515, 0.8605], ["O", "2i", 0.1585, 0.563, 0.6209], ["O", "2i", 0.2143, 0.0563, 0.2], ["O", "2i", 0.2672, 0.1377, 0.5533], ["O", "2i", 0.3057, 0.7996, 0.9261], ["O", "2i", 0.3479, 0.4818, 0.2094]], "relaxed_in": "r²SCAN+rVV10", "starting_structure": "a measured one from the Crystallography Open Database"}, "values": {"host_band_gap_eV": 4.21, "stable_charges": [1, -1], "transition_levels": [{"charges": "+1/-1", "above_valence_band_eV": 2.66, "below_conduction_band_eV": 1.55}]}, "ground_state": {"method": "r²SCAN+rVV10", "program": "our DFT code", "energy_above_hull_meV_per_atom": 4, "magnetic_order": "none"}, "notes_on_the_results": {"notes": ["Charges from +1 to −1 were calculated, in a supercell of 68 atoms whose images lie 10.3 Å apart. There, at one mean-value k-point, away from Γ, VASP relaxed 13 defect structures with PBEsol, and then, with r²SCAN+rVV10, the best at each charge that the defect held. A relaxation stops, often at its first step in the second functional, once it is predicted to gain under 4 meV more in the first or 8 meV in the second, and that gain is counted. One that runs out of steps may have up to 50 meV left. The size correction (after Kumagai and Oba) uses a static permittivity of 8.3 to 13.5 by axis. Of three sites it is on the one that is lowest at a charge of +1, by 0.33 and 0.38 eV in PBEsol. Its other charges were started only there, and on another site its levels may differ. Of the six sites that O has, only three were calculated.", "VASP then ran HSE06 on three of the defect's structures and on the perfect cell, with the atoms held. Those are the states that were stable in r²SCAN or might become so, and the hybrid hasn't tested any other charge. The valence-band top is the perfect cell's highest level, moved by r²SCAN's step from its k-point to the true top, and the gap of 4.2 eV is HSE06's by our DFT code. These values leave out spin–orbit coupling, which narrows the ground state's gap by 0.04 eV.", "As the Fermi level rises through the gap, the defect's charge goes from +1 to −1. (+1/−1) lies 2.66 eV above the valence-band top and 1.55 eV below the conduction-band bottom. It takes more than one electron at once (negative U), and there the charge 0 lies 0.45 eV higher.", "Counting from the valence-band top, the study from r²SCAN+rVV10's energies, in the same gap, has (+1/−1) at 2.60 eV.", "At a charge of +1, it has 1 I at 1.99 Å, where O had 1 I at 1.81 Å. At a charge of −1, it has 2 I at 2.34 to 2.40 Å and 1 O at 2.76 Å, where O had 1 I at 1.81 Å, and lies 0.7 Å off the site, and one O atom has moved 1.3 Å towards the defect's site.", "At a charge of −1, HSE06 leaves a force of 1.3 eV/Å, net of any in the perfect cell, on an atom, so that state might gain up to some tenths of an eV by relaxing.", "HSE06 often makes so wide a gap too narrow, by a few tenths of an eV or, in the widest, by over 2 eV, so levels may lie further from one edge or both than is given, and one just inside the true gap may be missed."], "on_the_method": {"known_error": "Twenty donors' levels were 0.13 eV from measured ones on average, but the eight deeper than 0.1 eV were 0.3 off and the worst 1.2."}}, "run_times": {"this_property": ["Our DFT code, r²SCAN single point (17 atoms, 36 k-points): 15 s on 4 vCPUs (AMD EPYC).", "Our DFT code, r²SCAN single point (17 atoms, 144 k-points): 12 s on 16 vCPUs (AMD EPYC).", "Our DFT code, r²SCAN single point with band energies, 3 runs (17 atoms, 36 k-points): from 8 s (bands at 30 k-points) to 17 s (bands at 131 k-points) on 16 vCPUs (AMD EPYC), summing to 35 s.", "Our DFT code, HSE06 single point with band energies (17 atoms, 24 k-points, bands at 5 k-points): 77 s on 16 vCPUs (AMD EPYC).", "Our DFT code, r²SCAN single point with band energies (17 atoms, 72 k-points, bands at 4 k-points): 8 s on 16 vCPUs (AMD EPYC).", "Our DFT code, r²SCAN DFPT Γ-point phonons, permittivity and Born charges with their ground state (17 atoms, 36 k-points, further k-points of its own for the field's response): 36 s on 16 vCPUs (AMD EPYC).", "pydefect, finite-size charge corrections, 14 runs: 2 to 3 s each on 4 vCPUs, summing to 29 s.", "Its runs, timed or not, include those on the perfect crystal, and the semilocal search for the defect's structures."]}}